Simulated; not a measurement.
{"formula": "Ti3MnCo4", "space_group": "R-3m", "property": "orbital make-up of the electronic states", "method": {"name": "r²SCAN, with Löwdin's projections of the states", "program": "our DFT code", "known_error": "In our tests on 61 crystals, our DFT code and VASP agreed within 0.05 eV on a centre and 1 point on a share nine times in ten, but another choice of orbitals often changes a share by 10 to 60% of itself, and typically moves a centre by 0.1 eV, or by 0.3 for an early metal's d and 0.7 for a metal's p."}, "notes": ["Our DFT code projects the states on free atoms' orbitals, made orthogonal by Löwdin's method, and our own script averages over energy, so counts and shares are approximate.", "A shell's centre is the mean energy of the middle 80% of its filled states, over all its element's atoms, and its marks are the means around their 10% and 90% points. Its count includes its share of the bonds, so a formally empty shell has one too.", "Energies are from the Fermi level, and states are counted down to −12 eV, or −17 for Ti 3d. A shell may have gaps between its marks, so its centre is a mean and needn't be a level. Weight in a distant band can pull a mark far out, and the centre too.", "Densities of states are of both spins, and are converged to about 5%, except beside narrow peaks and in dips. Those at the Fermi level are averaged over about 0.1 eV, so beside a steep edge they take in its tail.", "The rest of the states lies in shells that aren't named, such as most elements' outer s, or in no orbital, as between the atoms. Most metals' empty p shells aren't projected on, so their neighbours' counts and shares take in part of that weight.", "The remaining notes are on the crystal's structure and ground state.", "r²SCAN can give a metal moments that are too large, or that the real one lacks, and can choose the wrong order."], "values": {"filled_shells": {"Ti 3d": {"electrons_per_atom": 3.0, "centre_eV": -2.4, "lower_mark_eV": -4.2, "upper_mark_eV": -0.7}, "Mn 3d": {"electrons_per_atom": 5.6, "centre_eV": -2.73, "lower_mark_eV": -4.4, "upper_mark_eV": -1.3}, "Co 3d": {"electrons_per_atom": 7.8, "centre_eV": -2.48, "lower_mark_eV": -4.0, "upper_mark_eV": -1.3}}, "states_at_the_fermi_level_per_eV_per_atom": 0.4, "mean_states_per_eV_per_atom_in_ranges_from_the_fermi_level": {"−1.5 to 0 eV": 0.81, "−0.3 to 0 eV": 0.35, "0 to 0.3 eV": 0.42, "0 to 1.5 eV": 1.05}, "shares_at_the_fermi_level_percent": {"Ti 3d": 50, "Co 3d": 17, "Mn 3d": 7, "the rest": 26}, "states_at_the_fermi_level_per_eV_per_atom_of_its_element": {"Ti 3d": 0.53, "Mn 3d": 0.23, "Co 3d": 0.13}}, "structure": {"cell": {"a": 4.189, "c": 20.434}, "sites": [["Ti", "3a", 0, 0, 0], ["Ti", "6c", 0, 0, 0.2468], ["Mn", "3b", 0, 0, 0.5], ["Co", "6c", 0, 0, 0.1237], ["Co", "6c", 0, 0, 0.374]], "relaxed_in": "r²SCAN", "starting_structure": "a calculated one from the Alexandria database"}, "ground_state": {"method": "r²SCAN", "program": "our DFT code", "energy_above_hull_meV_per_atom": 0, "magnetic_order": "ferromagnetic"}, "notes_on_the_results": {"notes": ["Within 1.5 eV of the Fermi level the density of states, per eV and atom and averaged over about 0.1 eV, is highest (2.61) at +1.40 eV. Within 1.5 eV of the Fermi level it is lowest (0.33) at −0.20 eV."]}, "run_times": {"this_property": ["Our DFT code, r²SCAN single point with density of states (8 atoms, 10×10×10 k-mesh, 18×18×18 k-mesh for the density of states, spin-polarised): 62 s on 16 vCPUs (AMD EPYC)."]}}